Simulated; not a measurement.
{"formula": "BaPbI4", "space_group": "C2/m", "property": "refractive index and optical absorption", "method": {"name": "r²SCAN+rVV10 by independent particles, moved to HSE06's gap, without excitons, local fields, phonons or spin–orbit coupling", "program": "dft", "known_error": "In our tests on 54 crystals with direct gaps over 1.2 eV, it missed the refractive index measured below the gap by 3% on average, while Abbe numbers were about a quarter too high, and absorption near the edge was often only half the measured."}, "notes": ["Local fields would lower the index and the absorption most for light polarised perpendicular to its layers. In our tests on four layered semiconductors, that index less the one within the layers was 0.2 to 0.6 too high, so a large birefringence may be half the real one, and a small one many times too small or of the wrong sign. If p, d or f levels of Pb and I form a band edge, spin–orbit coupling mixes them, which can shrink the spread between polarisations.", "The onsets share the error of HSE06's gap. In our tests on ten halides of Tl or Pb, HSE06 without spin–orbit coupling missed the measured gap by 0.3 eV on average, either way.", "In our tests on five halides of Tl or Pb, HSE06's gap with the coupling was 0.4 to 1.0 eV narrower than the measured one.", "Coordinates of k are in the reciprocal axes of the conventional cell.", "The remaining notes are on the crystal's structure and ground state.", "Without spin–orbit coupling, the gap in r²SCAN+rVV10 of a halide of Tl or Pb is typically about 10% too narrow.", "With spin–orbit coupling a gap in r²SCAN+rVV10 is usually too narrow, so it needn't be nearer the real one than the gap without."], "caution": "Some of these results are doubtful; see the notes after them.", "structure": {"cell": {"a": 16.173, "b": 4.813, "c": 8.417, "beta": 121}, "sites": [["Ba", "2a", 0, 0, 0], ["Pb", "2d", 0, 0.5, 0.5], ["I", "4i", 0.1312, 0, 0.781], ["I", "4i", 0.367, 0, 0.6825]], "relaxed_in": "r²SCAN+rVV10", "starting_structure": "a calculated one, made by putting other elements into a structure from the Materials Project or the Crystallography Open Database and relaxing it with the learned potential PET-OMat"}, "values": {"refractive_index_at_long_wavelengths": 2.14, "electronic_permittivity": 4.58, "refractive_index_at_589_nm": 2.26, "refractive_index_at_589_nm_by_polarisation": {"nearly perpendicular to the bc plane": 2.21, "at 6° from c": 2.26, "along b": 2.3}, "birefringence_at_long_wavelengths": 0.069, "birefringence_at_589_nm": 0.088, "abbe_number": 13, "onset_of_direct_absorption_at_1_per_μm_eV": 3.56, "onset_above_band_gap_eV": 0.2, "onset_of_direct_absorption_at_10_per_μm_eV": 4.09, "direct_absorption_at_589_nm_per_μm": 0, "efficiency_of_an_ideal_solar_cell_0.5_μm_thick_by_direct_absorption_percent": 0.9}, "ground_state": {"method": "r²SCAN+rVV10", "program": "dft", "energy_above_hull_meV_per_atom": 61, "magnetic_order": "none"}, "notes_on_the_results": {"notes": ["Every transition is moved up by 0.40 eV, which makes the least direct gap 3.55 eV, as in HSE06. The band gap in HSE06 is 3.36 eV, and without phonons nothing is absorbed between the two.", "The transition across r²SCAN+rVV10's least direct gap, at the zone-boundary point k = (0, 0, 0.5), is allowed: its Kane energy 2|p|²/m is 1.18 eV, as a mean over polarisations.", "Some polarisation reaches 1 per μm at 3.55 eV, and at 3.92 eV all of them do, a spread of 0.37 eV. The first polarisation lies at 53° from c and the last at 21° from a, 89° apart.", "Up to 11 eV, the mean ε₂, smoothed by 0.1 eV, has peaks of 11 at 4.8 eV and 4.8 at 7.8 eV.", "Spin–orbit coupling, which is left out, narrows the least direct gap by 0.70 eV, and may move the onsets by as much. A solar cell's efficiency could be far from this one."]}, "run_times": {"this_property": ["HSE06 single point with band energies (6 atoms, 45 k-points, bands at 7 k-points): 26 s on 16 vCPUs (AMD EPYC).", "r²SCAN+rVV10 single point with independent-particle optics (6 atoms, 60 k-points, 30-point k-mesh for the optics, 98 bands, k·p interpolation between the k-points): 42 s on 4 vCPUs (AMD EPYC).", "r²SCAN+rVV10 single point with independent-particle optics (6 atoms, 60 k-points, 1 k-point for the optics, 23 empty bands): 24 s on 4 vCPUs (AMD EPYC).", "Together these used 11 vCPU-minutes."]}}